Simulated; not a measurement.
{"series": "Capture at the (+1/0) level of interstitials in fluorite CaF₂", "what_changes": "the atom that is put in", "about": "These values are gathered from the members' own records, and the series may have further members that aren't given here. A pair of members is compared in the methods that have both. The methods disagree on it if two put it in opposite orders, each by more than any stated margin, and it's otherwise too close to tell if one is within that margin. Signs are counted likewise. A percentage is null where the mean size is within the margin. Agreement between methods doesn't show that they're right.", "quantities": [{"quantity": "the level above the valence band, in eV", "methods_and_checks": ["DFT, in supercells of 120 to 224 sites, with the screened hybrid HSE06, r²SCAN with 1/ε∞ of exact exchange (DD-r²SCAN), the middle-range hybrid HISS and plain r²SCAN. Each has its own band edges and its own curves, along the line between the two charges' minima. A small v is a vacancy. HSE06's levels passed their lab check, missing 55 measured ones, mostly in Si, Ge and GaN, by 0.13 eV on average (10% of the gap), while HISS's and r²SCAN's failed it. HSE06's differences within a host missed by 0.14 eV, nearly their own mean size, its only three in oxides were about 0.4 eV too shallow, and no gate oxide or silicon nitride was checked."], "members": [{"member": "H_i", "note": "0 is never the stable charge. Its own record has further notes.", "HSE06": 6.38, "DD-r²SCAN": 8.49, "HISS": 7.12, "r²SCAN": 5.04}, {"member": "F_i", "note": "Its own record has further notes. It's outside the gap in r²SCAN.", "HSE06": 0.77, "DD-r²SCAN": 2.59, "HISS": 1.22, "r²SCAN": -0.15}], "agreement": {"margin": 0.03, "all methods": {"on_each_member's_sign": {"agree": 1, "disagree": 1}, "on_each_pair's_order": {"agree": 1, "disagree": 0}}, "DD-r²SCAN against HSE06": {"on_each_member's_sign": {"agree": 2, "disagree": 0}, "on_each_pair's_order": {"agree": 1, "disagree": 0}, "mean_difference": 1.97, "mean_absolute_difference_as_percent_of_the_mean_size": 55.0, "mean_absolute_difference_in_changes_between_members_as_percent_of_their_mean_size": 5.2}, "HISS against HSE06": {"on_each_member's_sign": {"agree": 2, "disagree": 0}, "on_each_pair's_order": {"agree": 1, "disagree": 0}, "mean_difference": 0.595, "mean_absolute_difference_as_percent_of_the_mean_size": 16.6, "mean_absolute_difference_in_changes_between_members_as_percent_of_their_mean_size": 5.2}, "r²SCAN against HSE06": {"on_each_member's_sign": {"agree": 1, "disagree": 1}, "on_each_pair's_order": {"agree": 1, "disagree": 0}, "mean_difference": -1.13, "mean_absolute_difference_as_percent_of_the_mean_size": 31.6, "mean_absolute_difference_in_changes_between_members_as_percent_of_their_mean_size": 7.5}}}]}